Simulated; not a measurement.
{"material": "amorphous SiO₂/largely crystalline HfO₂ with an oxide layer of 50% Lu and 50% V", "family": "dipole layers between amorphous silica and largely crystalline hafnia", "design": {"dopant": "V", "codopant": "Lu", "share": 50}, "added_cations_1e14_per_cm2": {"Lu": 3.63, "V": 3.63}, "method": "Learned potentials made this structure. NEP89 quenched the two films, and PET-MAD relaxed them, and then, with every mass set to 25 u, melted the middle of the stack at 5000 K, held it at 3200 K for 4.5 ps, cooled it to 1400 K in 9 ps and then to 100 K, and relaxed it. r²SCAN at 500 eV (PAW, Γ point, dipole correction) then relaxed it for up to 12 steps, towards 0.12 eV/Å. Atoms tagged 0 stayed where the potentials put them, and those tagged 2 moved as one body. The undoped stacks' and crystalline oxides' values were calculated beforehand in the DFT code, with the same PAW files. A threshold shift is the vacuum step of a blank, which is the same stack with a layer of HfO₂, less this stack's.", "check_against_measurements": "This method missed its check: for six elements, differences between mean shifts were 0.32 V off, where 0.25 was allowed and predicting no change gives 0.44. That supports a large change's direction, and not its size. The other quantities are unchecked. No measured shift was compared for Lu. No measured shift was compared for V.", "limits": "There is no silicon channel, gate metal or fixed charge, and the layer was put at the interface by hand. The potentials have no explicit long-range electrostatics. PET-MAD's energies favour large dipoles more than r²SCAN's do, so it probably exaggerates differences between layers. The slab's free faces can set its gap. The melt's height is fixed by an assumed volume for each oxide, which the added thickness mostly repeats.", "note": "This is one small glass. Its step scatters from glass to glass by 0.6 to 1.2 V, depending on the layer, so only the mean of many is a prediction. A state's shares are as the DFT code divides it among the atoms, and another division would give other shares.", "zero_of_the_shifts": "The blank only adds HfO₂ to HfO₂, which should shift nothing, yet its vacuum step lies 0.26 ± 0.05 V from that of the stack with no layer, for an unknown cause. So the zero of these shifts is unsure by about that much, and those from the blank were mostly more negative than the measured ones. This layer's mean shift is negative from the blank and positive from the stack with no layer, so the calculation doesn't show which way it moves a threshold.", "threshold_shift_of_all_cells_V": {"mean": -0.132, "standard_error": 0.076, "cells": 128, "mean_from_the_stack_with_no_layer": 0.132}, "r2SCAN": {"vacuum_step_hafnia_less_silica_eV": -0.4, "slab_gap_eV": 1.97, "highest_filled_state_shares": {"O": 0.94, "Si": 0.0, "Hf": 0.04, "V": 0.0, "Lu": 0.02}, "lowest_empty_state_shares": {"O": 0.28, "Si": 0.01, "Hf": 0.01, "V": 0.69, "Lu": 0.01}, "threshold_shift_V": -0.367, "largest_force_left_eV_per_angstrom": 0.091, "dopants": {"Lu": {"effective_coordination_number": 5.25, "oxygen_bond_angstrom": 2.212, "share_of_its_oxygens_on_Si": 0.26, "share_of_its_oxygens_on_Hf": 0.68}, "V": {"effective_coordination_number": 3.59, "oxygen_bond_angstrom": 1.709, "share_of_its_oxygens_on_Si": 0.25, "share_of_its_oxygens_on_Hf": 0.44}}, "Si_O_Si_bridges": 44, "oxygens_on_one_Si": 8, "O_O_bonds": 0}, "structure_from_the_learned_potentials": {"cell_angstrom": [10.5, 10.5, 30.0], "elements": "O Si Si O O Si Si O O Si O O O O O O Si Si O O O O O Si O O O O O Si O O Si Si Si O O O O O Si O Si O O Si O Si O O O O O O Si Si Si O Si O Si O O O O O Si Si Si O O O O O Hf O O O O O Hf O Hf O Hf O O O O Hf O O O O O Hf O Hf Hf O Hf O O Hf Hf O O O O Hf O O Hf O O Hf Hf O Hf Hf O Hf Hf O O O Hf O O O O Hf O Hf O O Hf Hf O O O O O O O O V O Lu O Lu Lu O O O V O Lu O O V O O O O V O O", "tags": "100010010110110111110011000011111010011100101100100110011100101100100111222212212121221211222221122221211212112212211212111111212112211222111111111111111111111111111111", "positions_angstrom": [[0.488, 5.269, 14.183], [0.858, 0.258, 6.711], [0.683, 7.931, 6.363], [0.767, 7.976, 7.993], [4.721, 8.714, 14.631], [5.648, 7.048, 6.617], [1.409, 3.101, 6.776], [4.557, 6.529, 12.958], [6.904, 7.275, 5.565], [1.808, 2.019, 12.322], [0.12, 8.935, 12.282], [8.52, 2.298, 8.238], [8.37, 1.239, 13.531], [6.548, 0.138, 12.006], [2.857, 6.079, 8.083], [1.758, 0.419, 12.543], [4.014, 7.569, 11.867], [7.332, 1.495, 12.315], [10.085, 6.827, 10.887], [1.917, 9.2, 10.34], [10.346, 3.455, 6.518], [1.143, 9.414, 5.829], [3.137, 2.681, 12.998], [9.608, 8.368, 11.129], [4.306, 6.373, 5.962], [8.108, 4.556, 7.017], [7.948, 8.412, 7.65], [8.141, 2.042, 5.765], [8.039, 8.496, 11.531], [8.158, 3.007, 9.639], [9.145, 4.866, 12.163], [1.54, 4.942, 10.143], [4.869, 7.141, 14.454], [8.178, 8.204, 6.029], [6.63, 9.251, 11.195], [1.36, 10.481, 8.234], [1.685, 6.778, 5.835], [1.982, 2.222, 10.742], [6.521, 9.564, 9.631], [2.808, 8.445, 12.526], [8.206, 0.493, 6.319], [6.148, 6.028, 7.766], [10.167, 4.188, 13.266], [6.993, 0.261, 7.414], [8.722, 6.118, 15.515], [1.647, 9.398, 11.947], [1.627, 2.932, 8.363], [8.802, 3.104, 6.842], [9.921, 9.246, 9.795], [5.395, 8.51, 7.347], [6.852, 3.969, 9.268], [9.481, 3.966, 9.896], [3.551, 6.78, 10.533], [9.749, 0.4, 6.833], [2.838, 5.842, 6.489], [2.177, 3.449, 9.752], [9.289, 5.45, 10.577], [6.325, 6.59, 14.883], [6.639, 9.308, 8.082], [1.596, 1.596, 6.143], [9.975, 5.107, 15.521], [2.412, 4.269, 6.203], [5.295, 8.46, 11.513], [7.959, 2.055, 10.924], [9.667, 7.594, 5.84], [8.064, 9.692, 5.324], [2.983, 5.619, 9.616], [0.899, 9.18, 9.084], [7.376, 5.182, 8.334], [8.209, 6.055, 9.468], [0.519, 2.904, 12.771], [3.69, 4.116, 9.658], [4.48, 6.53, 22.865], [4.15, 8.28, 24.676], [3.002, 10.03, 24.25], [6.959, 4.78, 24.629], [8.371, 4.827, 20.569], [9.403, 8.283, 24.673], [7.002, 10.033, 22.67], [8.385, 1.307, 20.913], [0.338, 1.28, 23.143], [5.01, 3.664, 14.914], [5.595, 4.779, 23.151], [8.392, 8.225, 20.733], [3.005, 3.03, 24.247], [1.707, 4.785, 24.626], [9.815, 0.783, 16.278], [7.008, 6.524, 22.668], [5.951, 3.107, 18.943], [7.3, 10.025, 20.556], [4.478, 3.03, 22.857], [4.476, 10.033, 22.865], [9.729, 6.534, 22.86], [1.705, 1.28, 24.616], [9.402, 4.785, 24.676], [2.007, 10.015, 20.522], [3.404, 6.51, 19.065], [8.258, 6.53, 24.253], [5.593, 1.282, 23.154], [9.4, 1.276, 24.671], [8.256, 3.031, 24.258], [4.73, 1.315, 17.228], [1.752, 3.034, 22.663], [1.988, 3.012, 20.576], [4.518, 4.772, 19.484], [7.008, 3.031, 22.672], [1.906, 6.735, 16.942], [9.728, 3.034, 22.868], [3.112, 1.175, 20.822], [9.79, 1.355, 19.444], [9.722, 10.03, 22.855], [6.961, 8.28, 24.622], [5.524, 3.164, 16.958], [1.752, 10.027, 22.663], [1.757, 6.53, 22.663], [7.317, 3.068, 20.516], [7.289, 6.509, 20.523], [4.147, 1.285, 24.675], [4.605, 8.299, 19.39], [3.004, 6.529, 24.251], [3.512, 2.984, 19.207], [4.568, 1.185, 19.349], [1.911, 6.507, 20.578], [0.588, 1.177, 21.023], [8.511, 6.753, 18.641], [0.769, 10.314, 18.705], [0.343, 4.784, 23.149], [5.946, 6.518, 18.982], [1.709, 8.282, 24.62], [8.761, 10.085, 19.05], [0.558, 8.448, 20.912], [8.256, 10.03, 24.252], [6.958, 1.284, 24.631], [9.797, 8.229, 19.221], [5.868, 8.239, 21.024], [4.149, 4.776, 24.67], [0.342, 8.284, 23.145], [5.59, 8.281, 23.151], [3.411, 9.981, 18.905], [5.872, 1.309, 20.946], [4.503, 7.989, 17.252], [7.174, 2.261, 15.825], [5.878, 4.768, 21.015], [5.917, 9.948, 19.091], [6.235, 2.623, 12.823], [0.638, 4.75, 20.991], [0.459, 10.071, 16.949], [1.929, 10.013, 16.139], [9.964, 4.69, 18.976], [4.602, 1.022, 14.507], [7.166, 4.633, 14.662], [4.104, 9.933, 16.218], [10.474, 4.607, 16.902], [3.754, 6.322, 15.31], [6.904, 4.654, 16.726], [4.698, 2.444, 13.764], [3.097, 4.808, 20.878], [7.126, 6.696, 16.994], [0.697, 2.854, 19.08], [3.106, 8.293, 20.796], [8.224, 0.998, 15.344], [0.564, 6.621, 19.141], [4.238, 4.741, 17.377], [9.187, 3.786, 14.541], [10.199, 8.608, 17.036], [3.444, 6.45, 17.016], [8.608, 2.864, 18.92], [7.424, 10.153, 15.631]]}, "structure_after_r2SCAN": {"cell_angstrom": [10.5, 10.5, 30.0], "elements": "O Si Si O O Si Si O O Si O O O O O O Si Si O O O O O Si O O O O O Si O O Si Si Si O O O O O Si O Si O O Si O Si O O O O O O Si Si Si O Si O Si O O O O O Si Si Si O O O O O Hf O O O O O Hf O Hf O Hf O O O O Hf O O O O O Hf O Hf Hf O Hf O O Hf Hf O O O O Hf O O Hf O O Hf Hf O Hf Hf O Hf Hf O O O Hf O O O O Hf O Hf O O Hf Hf O O O O O O O O V O Lu O Lu Lu O O O V O Lu O O V O O O O V O O", "tags": "100010010110110111110011000011111010011100101100100110011100101100100111222212212121221211222221122221211212112212211212111111212112211222111111111111111111111111111111", "positions_angstrom": [[0.276, 5.119, 14.418], [0.858, 0.258, 6.711], [0.683, 7.931, 6.363], [0.767, 7.976, 7.993], [4.468, 8.391, 14.854], [5.648, 7.048, 6.617], [1.409, 3.101, 6.776], [4.312, 6.382, 13.037], [6.904, 7.275, 5.565], [1.715, 2.007, 12.334], [0.158, 8.849, 12.279], [8.52, 2.298, 8.238], [8.295, 1.076, 13.53], [6.458, 0.069, 11.951], [2.857, 6.079, 8.083], [1.667, 0.405, 12.502], [4.011, 7.498, 11.932], [7.254, 1.41, 12.334], [10.113, 6.811, 10.832], [1.923, 9.174, 10.327], [10.346, 3.455, 6.518], [1.143, 9.414, 5.829], [3.07, 2.589, 13.014], [9.634, 8.339, 11.119], [4.306, 6.373, 5.962], [8.108, 4.556, 7.017], [7.948, 8.412, 7.65], [8.141, 2.042, 5.765], [8.076, 8.48, 11.528], [8.134, 2.984, 9.658], [9.193, 4.889, 12.165], [1.486, 4.97, 10.105], [4.581, 6.824, 14.6], [8.178, 8.204, 6.029], [6.628, 9.15, 11.21], [1.36, 10.481, 8.234], [1.685, 6.778, 5.835], [1.873, 2.262, 10.757], [6.468, 9.453, 9.639], [2.879, 8.512, 12.51], [8.206, 0.493, 6.319], [6.148, 6.028, 7.766], [10.042, 4.126, 13.34], [6.993, 0.261, 7.414], [8.412, 5.786, 15.706], [1.657, 9.379, 11.934], [1.627, 2.932, 8.363], [8.802, 3.104, 6.842], [9.928, 9.254, 9.801], [5.395, 8.51, 7.347], [6.852, 3.969, 9.268], [9.469, 3.918, 9.927], [3.527, 6.781, 10.553], [9.749, 0.4, 6.833], [2.838, 5.842, 6.489], [2.127, 3.468, 9.764], [9.32, 5.421, 10.581], [6.002, 6.191, 15.037], [6.639, 9.308, 8.082], [1.596, 1.596, 6.143], [9.693, 4.817, 15.665], [2.412, 4.269, 6.203], [5.414, 8.216, 11.628], [7.872, 2.051, 10.955], [9.667, 7.594, 5.84], [8.064, 9.692, 5.324], [2.953, 5.632, 9.626], [0.899, 9.18, 9.084], [7.376, 5.182, 8.334], [8.237, 6.024, 9.46], [0.447, 2.88, 12.831], [3.643, 4.125, 9.693], [4.125, 6.061, 23.009], [3.794, 7.81, 24.82], [2.646, 9.561, 24.394], [6.603, 4.311, 24.774], [8.015, 4.363, 20.721], [9.048, 7.814, 24.817], [6.646, 9.564, 22.814], [8.036, 0.844, 21.066], [-0.018, 0.811, 23.288], [4.797, 3.309, 15.069], [5.239, 4.31, 23.295], [8.046, 7.76, 20.897], [2.649, 2.56, 24.392], [1.351, 4.316, 24.77], [9.542, 0.362, 16.369], [6.652, 6.055, 22.812], [5.598, 2.653, 19.083], [6.95, 9.558, 20.703], [4.122, 2.561, 23.001], [4.12, 9.563, 23.009], [9.373, 6.064, 23.004], [1.35, 0.811, 24.76], [9.047, 4.316, 24.82], [1.66, 9.56, 20.665], [3.045, 6.035, 19.172], [7.902, 6.061, 24.397], [5.237, 0.813, 23.299], [9.045, 0.807, 24.816], [7.9, 2.562, 24.402], [4.452, 0.88, 17.355], [1.397, 2.565, 22.808], [1.629, 2.553, 20.718], [4.163, 4.306, 19.617], [6.652, 2.561, 22.816], [1.562, 6.08, 17.043], [9.373, 2.565, 23.012], [2.774, 0.707, 20.956], [9.43, 0.896, 19.594], [9.366, 9.561, 22.999], [6.606, 7.81, 24.766], [5.286, 2.715, 17.085], [1.397, 9.558, 22.807], [1.401, 6.06, 22.807], [6.963, 2.604, 20.672], [6.935, 6.043, 20.686], [3.791, 0.815, 24.82], [4.251, 7.824, 19.531], [2.649, 6.06, 24.395], [3.148, 2.524, 19.344], [4.221, 0.74, 19.489], [1.559, 6.037, 20.714], [0.244, 0.71, 21.161], [8.155, 6.294, 18.812], [0.437, 9.895, 18.827], [-0.012, 4.315, 23.293], [5.589, 6.046, 19.136], [1.353, 7.813, 24.764], [8.417, 9.614, 19.206], [0.212, 7.991, 21.045], [7.9, 9.56, 24.396], [6.603, 0.815, 24.775], [9.446, 7.76, 19.385], [5.514, 7.77, 21.16], [3.793, 4.307, 24.815], [-0.014, 7.814, 23.289], [5.235, 7.812, 23.296], [3.072, 9.528, 19.01], [5.523, 0.844, 21.075], [4.169, 7.52, 17.403], [6.979, 1.887, 15.896], [5.516, 4.295, 21.152], [5.581, 9.472, 19.22], [6.143, 2.475, 12.943], [0.287, 4.289, 21.121], [0.117, 9.618, 17.092], [1.591, 9.516, 16.296], [9.596, 4.223, 19.106], [4.381, 0.728, 14.509], [6.913, 4.267, 14.826], [3.752, 9.5, 16.475], [10.078, 4.133, 17.006], [3.438, 5.988, 15.402], [6.622, 4.241, 16.903], [4.559, 2.168, 13.835], [2.751, 4.351, 21.015], [6.767, 6.292, 17.182], [0.337, 2.395, 19.222], [2.754, 7.831, 20.92], [8.057, 0.678, 15.316], [0.223, 6.161, 19.266], [3.931, 4.263, 17.475], [8.964, 3.609, 14.484], [9.844, 8.16, 17.212], [3.124, 5.936, 17.125], [8.236, 2.394, 19.066], [7.254, 9.818, 15.387]]}, "run_times": ["melt and quench of 2 cells with the learned potential PET-MAD, 64 runs (168 atoms): 2,407 to 5,410 s each on 4 vCPUs (AMD EPYC, Intel Xeon).", "r²SCAN relaxation, 128 runs (168 atoms): 108 to 1,601 s each on 16 vCPUs (AMD EPYC, Intel Xeon).", "HSE06 single point, 4 runs (168 atoms): 664 to 1,218 s each on 16 vCPUs (AMD EPYC, Intel Xeon)."]}